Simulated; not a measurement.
{"formula": "Rb3AgHg2F9", "space_group": "P-3m1", "property": "magnetic ground state among collinear orders", "method": {"name": "r²SCAN", "program": "dft", "known_error": "On oxides and halides that come out as metals without a U in our tests, it told rightly whether a magnet has a net moment or is an antiferromagnet in 25 of 44, and gave moments to 32 of 38 that have no magnetic order. Its competing phases and elements may have used any of our builds. Put on one zero, their energies agreed within 0.13 meV per atom in nine of ten, but about one magnetic run in fifty ended in another state."}, "notes": ["The moments are spins alone, and a site's is that within a sphere whose radius is about 0.4 of its atom's shortest bond.", "A label such as F2 counts that element's sites, in the structure's order.", "The values with spin–orbit coupling rest on a further run, with no atom moved and the spins started along c. All the others leave it out.", "Without a U, r²SCAN can turn an insulating oxide or halide with moments into a metal.", "r²SCAN can give a metal moments that are too large, or that the real one lacks, and can choose the wrong order."], "caution": "Some of these results are doubtful; see the notes after them.", "values": {"magnetic_order": "antiferromagnetic", "kind_of_order_is_decided_in_this_method": false, "net_moment_μB_per_formula_unit": 0.0, "site_moments_μB": {"Ag": [0.47, -0.47], "Hg": [0.03, -0.03], "F2": [0.07, -0.07]}, "with_spin_orbit": {"sizes_of_spin_moments_μB": {"Ag": 0.46}}, "without_it_on_the_same_k_points": {"sizes_of_spin_moments_μB": {"Ag": 0.47}}, "list_of_orders": [{"order": "parallel spins", "energy_meV_per_magnetic_atom": 0}, {"order": "the ground state's order (spins opposed in none of the Ag–Ag pairs at 6.33 Å and all at 7.77 Å)", "energy_meV_per_magnetic_atom": 4.5}, {"order": "spins opposed in 1/3 of the Ag–Ag pairs at 6.33 Å and none at 7.77 Å", "energy_meV_per_magnetic_atom": 18.5}, {"order": "spins opposed in 2/3 of the Ag–Ag pairs at 6.33 Å and none at 7.77 Å", "energy_meV_per_magnetic_atom": 52}]}, "structure": {"cell": {"a": 6.33, "c": 7.769}, "sites": [["Rb", "1a", 0, 0, 0], ["Rb", "2d", "1/3", "2/3", 0.3374], ["Ag", "1b", 0, 0, 0.5], ["Hg", "2d", "1/3", "2/3", 0.828], ["F", "3e", 0.5, 0, 0], ["F", "6i", 0.1647, 0.8353, 0.6625]], "relaxed_in": "r²SCAN", "starting_structure": "a calculated one from the Alexandria database"}, "ground_state": {"method": "r²SCAN", "program": "dft", "energy_above_hull_meV_per_atom": 21}, "notes_on_the_results": {"notes": ["By their coarse meshes of k-points, the list's energies can be several meV off.", "The magnetic order is undecided, since the lowest states are too close to rank with confidence. One of them has a net moment of 1.0 μB per formula unit, and the values are for another. Spins are parallel out to 6.33 Å, and opposed in all of the Ag–Ag pairs at 7.77 Å and in all at 10.02 Å. The spins form alternating (001) layers, 7.8 Å apart. With its spins parallel, the net moment is 1.00 μB per formula unit, which counts the spin outside the spheres too.", "This is the lowest state found from six collinear starts. The list's distances and energies, per Ag, are from rougher runs with fewer k-points, on the structure relaxed from parallel spins. With the full k-points, and relaxed only where that promised a gain, this state lies 2.3 meV per Ag below parallel spins. Relaxing this order promised next to no gain, so its structure is the one to which the parallel start relaxed. The list leaves out further states, from +53 up.", "The Ag ions lie on a symmetry axis and, by a rough count from the net moment, may have their d level partly filled, and no run started from a Jahn–Teller distortion that alternates from ion to ion. So r²SCAN could have missed a gap that needs such a distortion, or an order of the orbitals or charges.", "The ground state's Fermi level lies about 0.2 eV below a gap of about 1.1 eV, with 2 holes between them for every 30 atoms."]}}